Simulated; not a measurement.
{"formula": "NaBr2F8", "space_group": "I422", "property": "band gap", "method": {"name": "HSE06, without phonons or spin–orbit coupling", "program": "The DFT code, with its own PAW data", "known_error": "We have no test on such magnets, and in our tests on 44 magnetic insulators of 3d metals HSE06 missed the measured gap by 0.7 eV on average."}, "notes": ["The remaining notes are on the crystal's structure and ground state.", "Without a U, r²SCAN can turn an insulating oxide or halide with moments into a metal.", "r²SCAN can give a metal moments that are too large, or that the real one lacks, and can choose the wrong order."], "caution": "The crystal's structure or ground state is in some doubt; see the notes after the results.", "values": {"band_gap_eV": 0.14, "gap_type": null, "least_direct_gap_eV": null, "sizes_of_the_largest_moments_within_atomic_spheres_μB": {"Br": 0.17}}, "structure": {"cell": {"a": 5.802, "c": 10.34}, "sites": [["Na", "2a", 0, 0, 0], ["Br", "4d", 0, 0.5, 0.25], ["F", "16k", 0.1533, 0.3285, 0.8774]], "relaxed_in": "r²SCAN", "starting_structure": "a calculated one from the Alexandria database"}, "ground_state": {"method": "r²SCAN", "program": "dft", "energy_above_hull_meV_per_atom": 76, "band_gap_eV": 0.0, "magnetic_order": "ferromagnetic", "kind_of_order_is_decided_in_this_method": false}, "notes_on_the_results": {"notes": ["By itself the majority spin has a gap of 5.52 eV, and the minority spin one of 0.14.", "The band edges were sought over the whole zone, but the least direct gap wasn't.", "HSE06's state is the lowest that the DFT code found in a search among other orbitals, spin states and valences, in the ground state's cell and magnetic order.", "It lies 2.6 meV per atom below the state that HSE06 reaches without a search, which has no gap.", "Its electrons have less symmetry than the structure, which wasn't relaxed in that state.", "A distortion would probably widen the gap.", "The search can miss a lower state, and doesn't try orders of the charges or orbitals that need a larger cell.", "The gap is from a k-mesh of 125 points, and changes by under 1% on one of 343.", "The remaining notes are on the crystal's structure and ground state.", "The magnetic order is undecided, since a rougher run with opposed spins, which are slight within the atomic spheres, ended near or below parallel spins and wasn't followed up.", "The ground state's Fermi level lies less than 0.1 eV above a gap of about 0.4 eV, with 1 electron between them for every 11 atoms, and less than 0.1 eV below a gap of about 3.6 eV, with 1 hole between them for every 11 atoms."]}, "run_times": {"this_property": ["HSE06 single point (11 atoms, 5×5×5 k-mesh, spin-polarised): 34 s on 16 vCPUs (Intel Xeon).", "HSE06 search for a lower state of the electrons (11 atoms, 5×5×5 k-mesh, spin-polarised): 9.1 min on 16 vCPUs (Intel Xeon).", "HSE06 single point with a search for the band edges (11 atoms, 5×5×5 k-mesh, spin-polarised): 58 s on 16 vCPUs (Intel Xeon).", "HSE06 single point with a search for the band edges, on a denser k-mesh (11 atoms, 7×7×7 k-mesh, spin-polarised): 3.1 min on 16 vCPUs (Intel Xeon).", "Together these used 3.6 vCPU-hours."]}}